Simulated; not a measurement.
{"formula": "LaAgAs2", "space_group": "Pbcm", "property": "surface energy and work function", "of": {"face": "(0 1 0)", "terminations": ["La, with La at 0.12 Å and 2 As at 1.08 Å beneath it as cut", "4 As, with La at 2.45 Å beneath it as cut"]}, "method": {"name": "r²SCAN on a slab", "program": "dft", "known_error": "In our r²SCAN tests, work functions were 0.2 eV too low on average and up to 0.7 (37 faces of 16 crystals), and five elements' mean surface energies within 21% of measurement; compounds' are untested."}, "notes": ["The surface stress is rough: in our test on one face of a metal, it went from 0.8 to 1.9 N/m with the mesh and the thickness.", "The cut breaks 23.4 La–As (3.13 to 3.35 Å) bonds per nm², for the two new faces together.", "The slab's two sides differ, so its energy and stress are their means, and any pair of numbers is in the order of the terminations.", "The slab is bare and stoichiometric. A learned potential (PET-OMat) chose its cut and starting positions, from which r²SCAN relaxed it, with its middle held. A reconstruction may have been missed, and no other thickness was tried."], "structure": {"cell": {"a": 5.866, "b": 21.521, "c": 5.836}, "sites": [["La", "4d", 0.013, 0.114, 0.25], ["La", "4d", 0.4854, 0.8804, 0.25], ["Ag", "4c", 0.2634, 0.25, 0], ["Ag", "4c", 0.7672, 0.25, 0], ["As", "4d", 0.0148, 0.3362, 0.25], ["As", "4d", 0.4856, 0.6649, 0.25], ["As", "8e", 0.2871, 0.0015, 0.5353]], "relaxed_in": "r²SCAN", "starting_structure": "a calculated one from the Materials Project", "slab": {"atoms": 32, "thickness_A": 21.5, "surface_cell": {"a": 5.84, "b": 5.87, "gamma": 90.0}}}, "values": {"mean_surface_energy_J_per_m2": 1.27, "work_function_eV": [3.02, 5.33], "mean_tensile_surface_stress_averaged_over_directions_N_per_m": -0.8, "outer_atoms_move_out_from_slab_middle_A": [{"La": -0.25}, {"As": {"least": -0.04, "greatest": 0.1}}]}, "ground_state": {"method": "r²SCAN", "program": "dft", "energy_above_hull_meV_per_atom": 0, "magnetic_order": "none"}, "notes_on_the_results": {"notes": ["Another cut of this face gives 1.18 J/m², as the mean of its two sides.", "Another cut of this face gives 1.22 J/m²."]}, "run_times": {"this_property": ["The learned potential PET-OMat, first guess at the structure, which DFT may not use (32 atoms): 7 s on 4 vCPUs (AMD EPYC).", "The learned potential PET-OMat, screening and relaxations of candidate slabs, 3 runs (at most 112 atoms): from 55 s (1 face) to 3.7 min (12 faces) on 16 vCPUs, summing to 6.2 min.", "r²SCAN relaxation in a fixed cell, 6 runs (cell with vacuum): from 1.9 min (64 atoms, 14 k-points, 5 steps) to 5.6 min (64 atoms, 25 k-points, 7 steps) on 16 vCPUs, summing to 17 min.", "r²SCAN single point, 10 runs: from 1.7 min (32 atoms, 360 k-points) to 5.6 min (64 atoms, 49 k-points, cell with vacuum) on 16 vCPUs, summing to 28 min.", "r²SCAN single point with band energies, 3 runs (64 atoms, 30 k-points, bands at 13 k-points, cell with vacuum): 2.0 to 5.6 min each on 16 vCPUs, summing to 12 min.", "Together these used 17 vCPU-hours.", "These runs were for 6 cuts of its faces together."]}}